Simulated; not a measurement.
{"formula": "InV3O9", "space_group": "C2/c", "property": "surface energy and band edges", "of": {"face": "(1 1 -2)", "terminations": ["O, with InO (out of InO2) at 0.21 Å and O at 0.33 Å beneath it as cut", "O (out of InO2), with O at 0.49 Å beneath it as cut"]}, "method": {"name": "r²SCAN on a slab", "program": "dft"}, "notes": ["The cut isn't flat, but goes round some atoms.", "The cut breaks 3.8 In–O (2.13 to 2.15 Å) and 2.8 V–O (1.65 to 1.77 Å) bonds per nm², for the two new faces together.", "The slab's two sides differ, so its energy and stress are their means, and any pair of numbers is in the order of the terminations.", "The slab is bare and stoichiometric. A learned potential (PET-OMat) chose its cut.", "The remaining notes are on the crystal's structure and ground state.", "In our tests on thirteen oxides of pentavalent V, the gap in r²SCAN was from 13% narrower than the measured one to 30% wider, and more often wider."], "caution": "Some of these results are doubtful; see the notes after them.", "structure": {"cell": {"a": 14.443, "b": 7.193, "c": 10.341, "beta": 125.92}, "sites": [["In", "4c", 0.25, 0.25, 0], ["V", "4e", 0, 0.4651, 0.25], ["V", "8f", 0.1159, 0.1016, 0.1773], ["O", "4a", 0, 0, 0], ["O", "8f", 0.0692, 0.3217, 0.193], ["O", "8f", 0.0967, 0.4039, 0.9025], ["O", "8f", 0.1534, 0.0296, 0.8324], ["O", "8f", 0.2252, 0.1266, 0.1666]], "relaxed_in": "r²SCAN", "starting_structure": "a calculated one from the Alexandria database", "slab": {"atoms": 130, "thickness_A": 20.5, "surface_cell": {"a": 8.07, "b": 13.71, "gamma": 74.0}}}, "values": {"mean_surface_energy_J_per_m2": null, "ionisation_energy_eV": null, "electron_affinity_eV": null}, "ground_state": {"method": "r²SCAN", "program": "dft", "energy_above_hull_meV_per_atom": 2, "magnetic_order": "none"}, "notes_on_the_results": {"notes": ["As cut, the slab has an electric field inside, from a polar cut or from charge that passes between its sides, and it wasn't relaxed. Another termination of this face needn't have one. Such a field tilts a slab's levels, and makes its energy depend on its thickness. So its figures are unreliable, and none is given as a value."], "on_the_method": {"known_error": "None applies, since it gives no value."}}, "run_times": {"this_property": ["The learned potential PET-OMat, first guess at the structure, which DFT may not use (26 atoms): 10 s on 4 vCPUs (AMD EPYC).", "The learned potential PET-OMat, screening and relaxations of candidate slabs, 6 runs: from 3.1 min (at most 128 atoms, 1 face) to 21 min (at most 128 atoms, 13 faces) on 16 vCPUs (AMD EPYC), summing to 52 min.", "r²SCAN single point, 15 runs: from 15 s (52 atoms, 4 k-points, cell with vacuum) to 10 min (130 atoms, 35 k-points, cell with vacuum) on 16 vCPUs (AMD EPYC), summing to 40 min.", "r²SCAN single point, 5 runs (26 atoms): from 18 s (30 k-points) to 24 s (36 k-points) on 4 vCPUs (AMD EPYC), summing to 1.7 min.", "r²SCAN relaxation in a fixed cell, 2 runs (6 k-points, cell with vacuum, 8 steps): 39 s (52 atoms) and 58 s (78 atoms) on 16 vCPUs (AMD EPYC).", "r²SCAN single point with band energies (78 atoms, 6 k-points, bands at 14 k-points, cell with vacuum): 84 s on 16 vCPUs (AMD EPYC).", "r²SCAN single point with band energies, 2 runs (26 atoms, bands at 1 k-point): 12 s (18 k-points) and 13 s (16 k-points) on 4 vCPUs (AMD EPYC).", "HSE06 single point with band energies (26 atoms, 16 k-points, bands at 2 k-points): 30 s on 16 vCPUs (AMD EPYC).", "HSE06 single point (52 atoms, 4 k-points, cell with vacuum): 69 s on 16 vCPUs (AMD EPYC).", "Together these used 26 vCPU-hours.", "These runs were for 5 cuts of its faces together."]}}